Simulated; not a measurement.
{"formula": "Tm2S3", "space_group": "Pnma", "property": "band gap under pressure", "method": {"name": "r²SCAN, from cells of slightly less and more volume with the shape and atoms relaxed, at 0 K", "program": "our DFT code", "known_error": "In our tests of r²SCAN on nine mostly stiff crystals without moments, the gap's dE/d ln V was on average 1.0 eV from the measured one and its dE/dP 7 meV per GPa, though a soft crystal's error per GPa can be many times that; none of those tests used our PAW files with 4f in the core."}, "notes": ["With 4f held in the core, the band edges are those of the other electrons, and the real crystal may have a 4f level between them.", "The remaining notes are on the crystal's structure and ground state.", "A real form can lie above another if it is made at high pressure or temperature. DFT can also misrank two forms, as r²SCAN puts rutile above anatase, and hcp Co above bcc.", "Tm is calculated as trivalent, with its 4f electrons held in the core, so their moment and levels are left out. Its PAW file is pslibrary's, regenerated with an added f projector that was set by agreement with VASP.", "Tm's empty 4f level may really lie below the conduction band, and narrow the gap."], "caution": "The crystal's structure or ground state is in some doubt; see the notes after the results.", "structure": {"cell": {"a": 10.459, "b": 3.796, "c": 10.377}, "sites": [["Tm", "4c", 0.0106, 0.25, 0.1868], ["Tm", "4c", 0.1916, 0.25, 0.5038], ["S", "4c", 0.1185, 0.25, 0.9442], ["S", "4c", 0.2736, 0.25, 0.1937], ["S", "4c", 0.4537, 0.25, 0.8728]], "relaxed_in": "r²SCAN", "starting_structure": "a calculated one from the Materials Project"}, "values": {"gap_slope_with_pressure_meV_per_GPa": -42.5, "gap_slope_with_log_volume_eV": 3.74, "least_direct_gap_slope_with_log_volume_eV": 3.74, "hydrostatic_bulk_modulus_GPa": 88.0}, "ground_state": {"method": "r²SCAN", "program": "our DFT code", "energy_above_hull_meV_per_atom": 29, "band_gap_eV": 0.96, "magnetic_order_without_4f_moments": "none"}, "notes_on_the_results": {"notes": ["With 2% less and more volume (steps of 0.02 in ln V), and the shape and atoms relaxed, the pressure changes by +1.84 and −1.68 GPa, which is a bulk modulus of 88.0 GPa. Each 1% of volume changes a by 0.24%, b by 0.29% and c by 0.47%.", "The r²SCAN gap changes by −74 meV when squeezed and by +76 meV when stretched, so dE/d ln V is 3.74 eV and dE/dP is −42.5 meV per GPa.", "The gap stays direct, so the least direct gap has nearly the same slope.", "The remaining notes are on the crystal's structure and ground state.", "The crystal lies 29 meV per atom above another structure of this formula, a measured one (COD 1537163) in space group Ia-3.", "At its size, the gap in r²SCAN is typically 20 to 40% too narrow, by our tests, and can be under half the real one."]}, "run_times": {"this_property": ["Our DFT code, r²SCAN relaxation in a fixed cell, 6 runs (20 atoms, 90 k-points): from 19 s (3 steps) to 35 s (4 steps) on 16 vCPUs (Intel Xeon), summing to 2.8 min.", "Our DFT code, r²SCAN single point with band energies, 3 runs (20 atoms): from 14 s (72 k-points, bands at 24 k-points) to 17 s (72 k-points, bands at 36 k-points) on 16 vCPUs (Intel Xeon), summing to 47 s.", "Together these used 57 vCPU-minutes."]}}